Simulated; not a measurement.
{"formula": "HfN", "space_group": "Fm-3m", "property": "relaxed structure and ground state", "method": {"name": "rev-vdW-DF2", "program": "VASP 6.6.1", "in_general": "The crystal is relaxed with density functional theory in VASP, a plane-wave PAW code, using rev-vdW-DF2, a nonlocal van der Waals functional, with spin. DFT starts from a learned potential's guess (PET-MAD or PET-OMat) where that lies near the starting structure, and from the starting structure too where the guess goes far. A few collinear magnetic orders are tried wherever a moment survives, and the relaxation keeps the starting symmetry unless such an order lowers it. All this is at 0 K, for perfectly ordered crystals, without zero-point energy, spin–orbit coupling or a Hubbard U. VASP gives the energies, forces and stresses, and our own optimiser moves the atoms and the cell, with the stress corrected for the finite cutoff."}, "structure": {"cell": {"a": 4.526}, "sites": [["Hf", "4a", 0, 0, 0], ["N", "4b", 0.5, 0.5, 0.5]], "relaxed_in": "rev-vdW-DF2", "starting_structure": "a measured one from the Crystallography Open Database", "before_relaxation": {"space_group": "Fm-3m", "cell": {"a": 4.518}, "sites": [["Hf", "4a", 0, 0, 0], ["N", "4b", 0.5, 0.5, 0.5]]}}, "values": {"volume_Å3_per_atom": 11.59, "density_g_per_cm3": 13.79, "formation_energy_eV_per_atom": -1.888, "band_gap_eV": 0.0, "magnetic_order": "none"}, "measured": ["Measured at an unlisted temperature: a = 4.518 Å (Rudy, Metallurgical Transactions 1, 1249, 1970; COD 1539063). The relaxed volume is 0.5% larger."], "notes_on_the_results": {"notes": ["Relaxed HfN: space group Fm-3m, 2 atoms in the primitive cell, 11.59 Å³ per atom, 13.79 g/cm³", "Neighbours: Hf has 6 N at 2.26 Å and 12 Hf at 3.20 Å [HfN₆ octahedron]. N has 6 Hf at 2.26 Å.", "Formation energy: −1.888 eV per atom, from hcp Hf (space group P6_3/mmc) and N₂ molecules.", "Magnetism: no moments. No lower state came from starting with parallel spins.", "Band gap (rev-vdW-DF2): none, so it is a metal. The density of states at the Fermi level, averaged over about 0.1 eV, is 0.31 per eV per atom."]}, "run_times": {"this_calculation": ["VASP, rev-vdW-DF2 single point, 3 runs (2 atoms, light settings): from 12 s (6×6×6 k-mesh, spin-polarised) to 21 s (12×12×12 k-mesh, spin-polarised) on 16 vCPUs, summing to 49 s.", "The learned potential PET-OMat, finite-difference Hessian to precondition DFT's relaxation, 2 runs (2 atoms): 8 to 9 s each on 4 vCPUs (AMD EPYC).", "VASP, rev-vdW-DF2 relaxation, 2 runs (2 atoms, 3 steps): 40 s (17×17×17 k-mesh) and 49 s (2,000 k-points) on 16 vCPUs (AMD EPYC).", "VASP, rev-vdW-DF2 single point with band energies (2 atoms, 12×12×12 k-mesh, bands at 145 k-points): 21 s on 16 vCPUs (AMD EPYC).", "Together these used 44 vCPU-minutes."]}}